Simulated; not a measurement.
{"formula": "Sr3Pt3Zn", "space_group": "Cmcm", "property": "plasma frequency and Fermi velocity", "method": {"name": "r²SCAN", "program": "The DFT code and BoltzTraP2 26.3.1", "known_error": "In our tests on 28 metals, its plasma frequencies missed the measured ones by 13% in the median and were mostly too high, most of all in the magnets Fe and FeSn, at 1.7 and 2.6 times the measured."}, "notes": ["BoltzTraP2 interpolated the bands from 1910 irreducible k-points. The sums over the Fermi surface are at 300 K, without spin–orbit coupling. The plasma frequency is Drude's, unscreened. All electrons are taken to have one mean free path λ, which isn't calculated. Correlations that make electrons heavier are left out."], "structure": {"cell": {"a": 4.371, "b": 10.954, "c": 14.32}, "sites": [["Sr", "4c", 0, -0.0005, 0.25], ["Sr", "8f", 0, 0.2818, 0.1051], ["Pt", "4c", 0, 0.6945, 0.25], ["Pt", "8f", 0, 0.4279, 0.5826], ["Zn", "4a", 0, 0, 0]], "relaxed_in": "r²SCAN", "starting_structure": "a calculated one from the Alexandria database"}, "values": {"plasma_frequency_eV": 3.26, "rms_fermi_velocity_1e5_m_per_s": 5.04, "resistivity_times_mean_free_path_1e-16_ohm_m2": 24.8, "lowest_plasma_frequency_eV": 2.85, "highest_plasma_frequency_eV": 3.44, "resistivity_times_mean_free_path_along_best_axis_1e-16_ohm_m2": 21.7, "resistivity_times_mean_free_path_along_worst_axis_1e-16_ohm_m2": 30.8}, "ground_state": {"method": "r²SCAN", "program": "dft", "energy_above_hull_meV_per_atom": 4, "magnetic_order": "none"}, "notes_on_the_results": {"notes": ["The plasma frequency is 3.44 eV along c, 3.44 along a and 2.85 along b, with a root mean square of 3.26. On their own k-mesh, these sums have 0.39 states per eV and atom at the Fermi level.", "The resistivity times λ is 21.7 × 10⁻¹⁶ Ω m² along c, 23.6 along a and 30.8 along b, with a harmonic mean of 24.8."]}, "run_times": {"this_property": ["r²SCAN single point with band energies, 10 runs (14 atoms, 180 k-points): from 15 s (bands at 60 k-points) to 58 s (bands at 955 k-points) on 16 vCPUs (AMD EPYC), summing to 7.4 min.", "BoltzTraP2, band interpolation and Boltzmann transport, 5 runs (14 atoms, 8 bands): from 3 s (60 irreducible k-points) to 18 s (1,910 irreducible k-points) on 4 vCPUs (Intel Xeon), summing to 32 s.", "Together these used 2.0 vCPU-hours."]}}